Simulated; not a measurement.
{"formula": "Zr4C2Te", "space_group": "R-3m", "property": "magnetic moments under pressure", "method": {"name": "r²SCAN, from cells of slightly less and more volume with the shape and atoms relaxed, at 0 K", "program": "dft", "known_error": "In our tests of r²SCAN on three strongly magnetic metals, the net moment's fall with pressure was within 12% of the measured one in two of them, but three times too small in YFe₂, and in 29 crystals whose d ln m/d ln V was 1 or more, another meta-GGA found no magnetic order in half, and typically differed by a factor of two in the rest."}, "notes": ["The values leave out spin–orbit coupling."], "caution": "Some of these results are doubtful; see the notes after them.", "structure": {"cell": {"a": 3.464, "c": 36.342}, "sites": [["Zr", "6c", 0, 0, 0.1277], ["Zr", "6c", 0, 0, 0.2724], ["C", "6c", 0, 0, 0.4263], ["Te", "3a", 0, 0, 0]], "relaxed_in": "r²SCAN", "starting_structure": "a guess, made by putting other elements into a known structure and scaling its cell"}, "values": {"log_moment_slope_with_log_volume": -0.56, "hydrostatic_bulk_modulus_GPa": 134}, "ground_state": {"method": "r²SCAN", "program": "dft", "energy_above_hull_meV_per_atom": 104, "magnetic_order": "ferromagnetic", "kind_of_order_is_decided_in_this_method": false}, "notes_on_the_results": {"notes": ["With 2% less and more volume (steps of 0.02 in ln V), and the shape and atoms relaxed, in the same magnetic order, the pressure changes by +2.79 and −2.57 GPa, which is a bulk modulus of 134 GPa. Each 1% of volume changes a by 0.32% and c by 0.36%.", "The integral of the spin density's size, which is 0.08 μB per atom, changes by +0.91% when squeezed and by −1.34% when stretched, so d ln m/d ln V is −0.56. The net moment changes by −0.001 and +0.001 μB per formula unit.", "Its elastic constants didn't settle whether the structure is mechanically stable, and these results are for it with its symmetry kept.", "The remaining notes are on the crystal's structure and ground state.", "The magnetic order is undecided, since a rougher run with opposed spins, which are slight within the atomic spheres, ended near or below parallel spins and wasn't followed up. DFT often gives a metal weak moments that the real one lacks, so this one's may not be real."]}, "run_times": {"this_property": ["r²SCAN relaxation in a fixed cell, 7 runs (7 atoms, 784 k-points, spin-polarised): from 9 s to 32 s (both of those: 3 steps) on 16 vCPUs, summing to 2.4 min."]}}